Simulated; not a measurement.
{"formula": "Bi2Ge3O9", "space_group": "P6_3/m", "property": "relaxed structure and ground state", "method": {"name": "rVV10", "program": "VASP 6.6.1", "in_general": "The crystal is relaxed with density functional theory in VASP, a plane-wave PAW code, using rVV10, a nonlocal van der Waals functional, with spin. DFT starts from a learned potential's guess (PET-MAD or PET-OMat) where that lies near the starting structure, and from the starting structure too where the guess goes far. A few collinear magnetic orders are tried wherever a moment survives, and the relaxation keeps the starting symmetry unless such an order lowers it. All this is at 0 K, for perfectly ordered crystals, without zero-point energy, spin–orbit coupling or a Hubbard U. VASP gives the energies, forces and stresses, and our own optimiser moves the atoms and the cell, with the stress corrected for the finite cutoff.", "caveats": ["Spin–orbit coupling, which is left out, may narrow this gap. In our tests on 266 insulators with bismuth, pooled over methods from PBE and r²SCAN to hybrids and G₀W₀, it took 0.45 eV off the gap in the median, and up to 1.7."]}, "structure": {"cell": {"a": 7.037, "c": 10.073}, "sites": [["Bi", "4f", "1/3", "2/3", 0.031], ["Ge", "6h", 0.2941, 0.0748, 0.25], ["O", "6h", 0.0673, 0.7933, 0.25], ["O", "12i", 0.0719, 0.6443, 0.6019]], "relaxed_in": "rVV10", "starting_structure": "a measured one from the Crystallography Open Database", "before_relaxation": {"space_group": "P6_3/m", "cell": {"a": 7.006, "c": 9.786}, "sites": [["Bi", "4f", "1/3", "2/3", 0.0264], ["Ge", "6h", 0.2917, 0.0778, 0.25], ["O", "6h", 0.07, 0.803, 0.25], ["O", "12i", 0.082, 0.651, 0.605]]}}, "values": {"volume_Å3_per_atom": 15.43, "density_g_per_cm3": 6.0, "formation_energy_eV_per_atom": -1.599, "band_gap_eV": 2.68, "least_direct_gap_eV": 2.68, "magnetic_order": "none"}, "measured": ["Measured at an unlisted temperature: a = 7.006 Å and c = 9.786 Å (Zeitschrift für Kristallographie, 1979; COD 9008278). The relaxed volume is 3.9% larger. In the measured cell, the relaxed fractional coordinates put every atom within 0.07 Å of its measured place."], "notes_on_the_results": {"notes": ["Relaxed Bi₂Ge₃O₉: space group P6_3/m, 28 atoms in the primitive cell, 15.43 Å³ per atom, 6.00 g/cm³", "Neighbours: Bi has 6 O (3 at 2.22 and 3 at 2.68 Å) [BiO₃ trigonal pyramid]. Ge has 4 O (2 at 1.77, 1 at 1.79 and 1 at 1.82 Å) [GeO₄ tetrahedron, angles 100 to 115°]. O1 has 2 Ge at 1.79 and 1.82 Å (127° apart). O2 has 1 Ge at 1.77 Å and 2 Bi at 2.22 and 2.68 Å. The shortest Ge–Ge distance is 3.23 Å and Bi–Ge 3.66 Å.", "The strongest bonds, judged by their lengths, form a three-dimensional network, which would be layers without the Bi–O bonds of 2.68 Å or more.", "Formation energy: −1.599 eV per atom, from rhombohedral Bi (space group R-3m), Ge (space group Fd-3m) and O₂ molecules.", "Magnetism: no moments survive from a start with parallel spins.", "Band gap (rVV10): 2.68 eV, direct, at Γ. Spin–orbit coupling, which is left out, may narrow this gap. In our tests on 266 insulators with bismuth, pooled over methods from PBE and r²SCAN to hybrids and G₀W₀, it took 0.45 eV off the gap in the median, and up to 1.7."]}, "run_times": {"this_calculation": ["VASP, rVV10 single point (28 atoms, 18 k-points, spin-polarised, light settings): 2.4 min on 32 vCPUs (Intel Xeon).", "The learned potential PET-OMat, finite-difference Hessian to precondition DFT's relaxation, 2 runs (28 atoms): 11 to 14 s each on 4 vCPUs (Intel Xeon).", "VASP, rVV10 relaxation, 2 runs (28 atoms, 5 steps): 6.2 min (18 k-points) and 12 min (75 k-points) on 32 vCPUs (AMD EPYC).", "VASP, rVV10 single point with band energies (28 atoms, 48 k-points, bands at 27 k-points): 4.8 min on 32 vCPUs (AMD EPYC).", "Together these used 14 vCPU-hours."]}}